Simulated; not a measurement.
{"material": "amorphous SiO₂/largely crystalline HfO₂ with an oxide layer of 75% Ba and 25% Dy", "family": "dipole layers between amorphous silica and largely crystalline hafnia", "design": {"dopant": "Ba", "codopant": "Dy", "share": 25}, "added_cations_1e14_per_cm2": {"Ba": 5.44, "Dy": 1.81}, "method": "Learned potentials made this structure. NEP89 quenched the two films, and PET-MAD relaxed them, and then, with every mass set to 25 u, melted the middle of the stack at 5000 K, held it at 3200 K for 4.5 ps, cooled it to 1400 K in 9 ps and then to 100 K, and relaxed it. r²SCAN in our DFT code at 500 eV (PAW, Γ point, dipole correction) then relaxed it for up to 12 steps, towards 0.12 eV/Å. Atoms tagged 0 stayed where the potentials put them, and those tagged 2 moved as one body. The undoped stacks' and crystalline oxides' values were calculated beforehand in our DFT code, with the same PAW files. A threshold shift is the vacuum step of a blank, which is the same stack with a layer of HfO₂, less this stack's. The learned potential is poor for open 4f shells, so it melted Y in place of Dy, and only the DFT relaxation tells the two apart. There Dy is trivalent, with its 4f electrons held in the core, so their levels are left out of the gap.", "check_against_measurements": "This method missed its check: for six elements, differences between mean shifts were 0.32 V off, where 0.25 was allowed and predicting no change gives 0.44. That supports a large change's direction, and not its size. The other quantities are unchecked. No measured shift was compared for Ba. Measured with Dy alone, in other stacks: about −0.25 V from a 1 nm cap, of which an unknown share reached the interface (Van Elshocht et al., Journal of Vacuum Science and Technology B 27, 209, 2009).", "limits": "There is no silicon channel, gate metal or fixed charge, and the layer was put at the interface by hand. The potentials have no explicit long-range electrostatics. PET-MAD's energies favour large dipoles more than r²SCAN's do, so it probably exaggerates differences between layers. The slab's free faces can set its gap. The melt's height is fixed by an assumed volume for each oxide, which the added thickness mostly repeats.", "note": "This is one small glass. Its step scatters from glass to glass by 0.6 to 1.2 V, depending on the layer, so only the mean of many is a prediction. A state's shares are as our DFT code divides it among the atoms, and another division would give other shares.", "caution": "Some of these results are doubtful; see the notes after them.", "zero_of_the_shifts": "The blank only adds HfO₂ to HfO₂, which should shift nothing, yet its vacuum step lies 0.26 ± 0.05 V from that of the stack with no layer, for an unknown cause. So the zero of these shifts is unsure by about that much, and those from the blank were mostly more negative than the measured ones.", "threshold_shift_of_all_cells_V": {"mean": -1.202, "standard_error": 0.08, "cells": 128, "mean_from_the_stack_with_no_layer": -0.937}, "r2SCAN": {"vacuum_step_hafnia_less_silica_eV": -1.098, "slab_gap_eV": 3.531, "highest_filled_state_shares": {"O": 0.93, "Si": 0.04, "Hf": 0.0, "Dy": 0.0, "Ba": 0.02}, "lowest_empty_state_shares": {"O": 0.51, "Si": 0.0, "Hf": 0.43, "Dy": 0.0, "Ba": 0.06}, "threshold_shift_V": -0.579, "largest_force_left_eV_per_angstrom": 0.111, "dopants": {"Ba": {"effective_coordination_number": 5.32, "oxygen_bond_angstrom": 2.695, "share_of_its_oxygens_on_Si": 0.59, "share_of_its_oxygens_on_Hf": 0.62}, "Dy": {"effective_coordination_number": 6.29, "oxygen_bond_angstrom": 2.309, "share_of_its_oxygens_on_Si": 0.38, "share_of_its_oxygens_on_Hf": 0.69}}, "Si_O_Si_bridges": 42, "oxygens_on_one_Si": 12, "O_O_bonds": 0}, "structure_from_the_learned_potentials": {"cell_angstrom": [10.5, 10.5, 30.0], "elements": "O O O O Si O O Si Si Si O O Si O O O O Si Si O O O O O Si Si O Si O O O O O Si Si Si O Si Si Si Si O O O O O O Si O O O O O O O O O O Si Si Si O O Si O O Si O O O Si O O O Hf O O Hf O O O Hf O O Hf O Hf Hf O O O O Hf Hf Hf O O O Hf Hf O O O O O O O Hf Hf Hf Hf O O Hf Hf O O O O Hf O O Hf Hf O Hf O Hf O O O Hf O O O O O O Hf O O O O O Dy O O O O Ba Ba Ba O Dy Ba Ba O O O O Ba", "tags": "01001011111001110110111010011010100000000111001001101010000100000110111021211212122221222112111221122222221111111222111112112112121212122222121111111111111111111", "positions_angstrom": [[6.782, 2.084, 7.683], [8.093, 8.54, 10.825], [2.41, 1.189, 8.48], [6.141, 0.869, 5.443], [0.173, 6.668, 15.583], [6.708, 7.78, 6.712], [5.9, 7.463, 11.919], [0.14, 0.386, 11.627], [10.475, 5.118, 10.036], [7.03, 8.629, 12.02], [1.453, 5.146, 10.847], [4.824, 8.987, 5.564], [7.979, 6.825, 7.13], [2.308, 3.513, 12.926], [4.9, 6.088, 9.983], [10.028, 6.688, 10.456], [10.348, 5.186, 8.365], [2.621, 0.306, 9.846], [8.564, 7.217, 10.021], [9.706, 1.882, 8.086], [1.72, 0.862, 11.07], [7.743, 8.48, 13.472], [9.635, 4.02, 10.76], [5.014, 4.557, 7.88], [5.247, 0.654, 11.282], [10.426, 5.354, 6.75], [1.465, 5.712, 6.298], [6.306, 4.557, 13.682], [2.144, 9.28, 9.5], [2.702, 5.34, 8.576], [0.128, 1.284, 12.942], [10.083, 3.88, 6.193], [0.149, 9.342, 11.902], [9.359, 0.531, 8.92], [7.016, 2.098, 6.07], [4.957, 0.007, 6.172], [5.346, 5.989, 5.622], [6.513, 0.741, 8.54], [1.21, 9.049, 8.204], [5.143, 7.518, 6.231], [9.977, 2.309, 6.539], [7.48, 6.064, 10.377], [9.101, 7.106, 15.299], [4.947, 4.695, 14.572], [9.336, 6.486, 6.254], [7.905, 10.429, 8.559], [4.07, 10.433, 10.416], [2.366, 6.455, 7.449], [0.948, 1.643, 6.204], [6.251, 10.04, 11.998], [6.13, 1.255, 10.042], [7.331, 5.355, 7.319], [7.313, 5.85, 13.952], [8.602, 1.874, 5.73], [3.688, 3.909, 10.448], [1.222, 7.476, 7.994], [6.362, 3.542, 5.67], [3.753, 7.246, 7.095], [2.174, 0.802, 6.884], [6.051, 6.042, 11.123], [5.979, 4.816, 6.6], [10.334, 9.829, 8.479], [5.356, 10.391, 7.769], [4.13, 4.898, 9.197], [1.809, 9.721, 6.856], [3.306, 5.717, 12.6], [2.715, 4.491, 11.681], [3.577, 0.885, 6.064], [9.566, 0.852, 10.481], [5.985, 4.749, 12.083], [7.648, 7.278, 14.608], [8.545, 7.534, 8.45], [7.652, 5.644, 22.73], [3.768, 1.641, 15.476], [2.4, 6.763, 23.027], [9.223, 7.0, 20.937], [0.16, 5.683, 16.848], [9.402, 1.512, 23.028], [0.248, 4.611, 19.543], [7.65, 8.17, 22.538], [1.274, 1.957, 18.598], [4.15, 4.18, 24.127], [4.142, 2.923, 22.544], [5.9, 8.136, 24.49], [2.4, 1.514, 23.028], [4.488, 9.186, 16.893], [5.902, 6.762, 23.022], [4.149, 9.429, 24.125], [2.403, 5.329, 24.557], [2.32, 6.986, 20.912], [6.561, 7.864, 15.627], [0.647, 8.17, 22.541], [5.575, 10.183, 18.33], [2.258, 0.145, 19.172], [4.018, 2.582, 20.385], [5.903, 5.328, 24.55], [0.648, 2.92, 22.546], [5.829, 1.914, 20.95], [2.682, 8.87, 15.938], [5.901, 1.512, 23.027], [9.401, 2.884, 24.498], [2.398, 8.136, 24.496], [5.9, 0.076, 24.553], [2.401, 0.078, 24.554], [4.15, 0.397, 22.734], [7.65, 2.92, 22.542], [6.214, 8.209, 18.65], [7.598, 8.322, 20.299], [7.69, 1.804, 20.265], [2.287, 2.146, 16.644], [4.125, 7.59, 20.274], [0.717, 9.867, 20.015], [6.723, 0.478, 17.025], [0.65, 9.425, 24.125], [7.651, 9.424, 24.123], [9.401, 0.075, 24.555], [4.18, 1.422, 18.692], [7.182, 10.326, 19.859], [1.031, 1.967, 15.29], [3.0, 5.207, 14.633], [5.985, 7.054, 20.904], [7.651, 0.395, 22.736], [0.785, 2.964, 20.309], [5.296, 7.062, 17.071], [9.4, 8.133, 24.493], [0.445, 7.935, 20.231], [2.429, 1.508, 20.89], [7.652, 4.178, 24.123], [7.6, 2.964, 18.804], [9.399, 5.327, 24.552], [3.871, 9.475, 19.699], [0.651, 4.177, 24.129], [2.814, 4.002, 19.874], [5.899, 2.888, 24.495], [9.068, 8.357, 18.963], [0.651, 0.394, 22.735], [0.652, 5.642, 22.736], [2.399, 2.887, 24.5], [9.402, 6.761, 23.023], [4.142, 8.172, 22.54], [9.603, 1.839, 20.831], [4.149, 5.646, 22.735], [1.308, 7.551, 18.554], [6.362, 5.498, 17.204], [1.947, 5.508, 18.285], [0.804, 8.161, 15.81], [2.954, 9.653, 14.214], [1.98, 10.386, 17.193], [4.572, 1.396, 12.508], [5.665, 10.482, 14.651], [1.926, 7.797, 11.842], [5.937, 3.083, 16.598], [7.097, 3.249, 14.136], [2.399, 1.351, 13.526], [9.666, 3.583, 13.186], [8.603, 5.464, 18.453], [2.697, 4.165, 16.455], [1.025, 5.958, 14.375], [3.988, 6.532, 18.605], [3.496, 6.88, 15.765], [9.637, 9.85, 17.056]]}, "structure_after_r2SCAN": {"cell_angstrom": [10.5, 10.5, 30.0], "elements": "O O O O Si O O Si Si Si O O Si O O O O Si Si O O O O O Si Si O Si O O O O O Si Si Si O Si Si Si Si O O O O O O Si O O O O O O O O O O Si Si Si O O Si O O Si O O O Si O O O Hf O O Hf O O O Hf O O Hf O Hf Hf O O O O Hf Hf Hf O O O Hf Hf O O O O O O O Hf Hf Hf Hf O O Hf Hf O O O O Hf O O Hf Hf O Hf O Hf O O O Hf O O O O O O Hf O O O O O Dy O O O O Ba Ba Ba O Dy Ba Ba O O O O Ba", "tags": "01001011111001110110111010011010100000000111001001101010000100000110111021211212122221222112111221122222221111111222111112112112121212122222121111111111111111111", "positions_angstrom": [[6.782, 2.084, 7.683], [8.082, 8.62, 10.744], [2.41, 1.189, 8.48], [6.141, 0.869, 5.443], [0.268, 6.96, 15.409], [6.708, 7.78, 6.712], [5.894, 7.565, 11.844], [0.103, 0.479, 11.639], [10.486, 5.163, 10.036], [7.014, 8.741, 11.928], [1.471, 5.263, 10.822], [4.824, 8.987, 5.564], [7.979, 6.825, 7.13], [2.328, 3.711, 12.922], [4.902, 6.122, 9.93], [10.022, 6.734, 10.457], [10.348, 5.186, 8.365], [2.604, 0.314, 9.846], [8.563, 7.262, 10.016], [9.706, 1.882, 8.086], [1.701, 0.87, 11.062], [7.777, 8.637, 13.348], [9.685, 4.056, 10.787], [5.014, 4.557, 7.88], [5.223, 0.751, 11.226], [10.426, 5.354, 6.75], [1.465, 5.712, 6.298], [6.372, 4.733, 13.635], [2.135, 9.287, 9.504], [2.702, 5.34, 8.576], [0.138, 1.46, 12.891], [10.083, 3.88, 6.193], [0.043, 9.455, 11.989], [9.359, 0.531, 8.92], [7.016, 2.098, 6.07], [4.957, 0.007, 6.172], [5.346, 5.989, 5.622], [6.513, 0.741, 8.54], [1.21, 9.049, 8.204], [5.143, 7.518, 6.231], [9.977, 2.309, 6.539], [7.483, 6.117, 10.37], [9.177, 7.297, 15.155], [5.025, 4.958, 14.521], [9.336, 6.486, 6.254], [7.905, 10.429, 8.559], [4.058, 10.474, 10.406], [2.366, 6.455, 7.449], [0.948, 1.643, 6.204], [6.228, 10.144, 11.933], [6.113, 1.327, 9.999], [7.331, 5.355, 7.319], [7.385, 6.028, 13.855], [8.602, 1.874, 5.73], [3.687, 3.942, 10.458], [1.222, 7.476, 7.994], [6.362, 3.542, 5.67], [3.753, 7.246, 7.095], [2.174, 0.802, 6.884], [6.038, 6.125, 11.081], [5.979, 4.816, 6.6], [10.334, 9.829, 8.479], [5.356, 10.391, 7.769], [4.13, 4.898, 9.197], [1.809, 9.721, 6.856], [3.384, 5.877, 12.488], [2.737, 4.63, 11.647], [3.577, 0.885, 6.064], [9.547, 0.896, 10.468], [5.993, 4.842, 12.053], [7.715, 7.469, 14.494], [8.545, 7.534, 8.45], [7.758, 6.041, 22.521], [3.757, 1.891, 15.306], [2.506, 7.16, 22.817], [9.319, 7.36, 20.735], [0.312, 5.96, 16.656], [9.508, 1.909, 22.819], [0.354, 4.99, 19.368], [7.755, 8.568, 22.329], [1.336, 2.302, 18.418], [4.256, 4.577, 23.917], [4.248, 3.32, 22.334], [6.006, 8.533, 24.28], [2.505, 1.912, 22.819], [4.568, 9.508, 16.72], [6.008, 7.159, 22.812], [4.255, 9.826, 23.915], [2.508, 5.726, 24.347], [2.408, 7.374, 20.71], [6.657, 8.085, 15.52], [0.753, 8.567, 22.331], [5.641, 10.512, 18.156], [2.317, 0.498, 19.005], [4.122, 2.939, 20.178], [6.009, 5.725, 24.341], [0.754, 3.318, 22.336], [5.942, 2.295, 20.735], [2.742, 9.15, 15.819], [6.007, 1.909, 22.817], [9.507, 3.282, 24.289], [2.504, 8.534, 24.287], [6.006, 0.473, 24.344], [2.507, 0.475, 24.345], [4.256, 0.794, 22.525], [7.756, 3.317, 22.333], [6.262, 8.546, 18.485], [7.689, 8.66, 20.092], [7.806, 2.136, 20.066], [2.309, 2.451, 16.48], [4.221, 7.963, 20.099], [0.756, 10.205, 19.786], [6.792, 0.794, 16.852], [0.756, 9.822, 23.916], [7.757, 9.822, 23.914], [9.507, 0.472, 24.346], [4.265, 1.765, 18.49], [7.282, 10.662, 19.66], [1.014, 2.31, 15.159], [3.086, 5.469, 14.537], [6.084, 7.409, 20.715], [7.757, 0.792, 22.527], [0.888, 3.343, 20.126], [5.36, 7.364, 16.948], [9.505, 8.53, 24.283], [0.537, 8.266, 20.009], [2.529, 1.865, 20.685], [7.758, 4.575, 23.914], [7.76, 3.228, 18.56], [9.505, 5.724, 24.343], [3.931, 9.832, 19.504], [0.757, 4.574, 23.92], [2.903, 4.349, 19.69], [6.005, 3.285, 24.285], [9.124, 8.643, 18.72], [0.757, 0.791, 22.526], [0.758, 6.039, 22.527], [2.505, 3.284, 24.291], [9.508, 7.158, 22.814], [4.248, 8.569, 22.331], [9.712, 2.214, 20.636], [4.255, 6.043, 22.526], [1.391, 7.888, 18.332], [6.384, 5.782, 17.161], [2.057, 5.831, 18.104], [0.848, 8.467, 15.624], [2.991, 9.872, 14.081], [2.033, 10.697, 17.033], [4.563, 1.557, 12.415], [5.734, 10.783, 14.52], [1.823, 7.91, 11.897], [5.93, 3.376, 16.548], [7.14, 3.428, 14.132], [2.412, 1.536, 13.425], [9.788, 3.78, 13.263], [8.713, 5.778, 18.216], [2.793, 4.444, 16.322], [1.118, 6.261, 14.192], [4.041, 6.884, 18.462], [3.549, 7.162, 15.649], [9.722, 10.207, 16.905]]}, "notes_on_the_results": {"known_limit": "Where our DFT code holds a lanthanide's 4f shell in the core, it uses pslibrary's PAW files with an added f projector. That projector was set by agreement with VASP, so a repeat in VASP isn't wholly independent. "}, "run_times": ["melt and quench of 2 cells with the learned potential PET-MAD, 64 runs (161 atoms): 2,192 to 5,043 s each on 4 vCPUs (AMD EPYC, Intel Xeon).", "r²SCAN relaxation in our DFT code, 128 runs (161 atoms): 113 to 1,314 s each on 16 vCPUs (AMD EPYC, Intel Xeon).", "HSE06 single point in our DFT code, 4 runs (161 atoms): 537 to 1,134 s each on 16 vCPUs (AMD EPYC, Intel Xeon)."]}